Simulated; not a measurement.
{"formula": "Rh6In2C", "space_group": "P4/mmm", "property": "plasma frequency and Fermi velocity", "method": {"name": "r²SCAN", "program": "The DFT code and BoltzTraP2 26.3.1", "known_error": "In our tests on 28 metals, its plasma frequencies missed the measured ones by 13% in the median and were mostly too high, most of all in the magnets Fe and FeSn, at 1.7 and 2.6 times the measured."}, "notes": ["BoltzTraP2 interpolated the bands from 999 irreducible k-points. The sums over the Fermi surface are at 300 K, without spin–orbit coupling. The plasma frequency is Drude's, unscreened. All electrons are taken to have one mean free path λ, which isn't calculated. Correlations that make electrons heavier are left out."], "structure": {"cell": {"a": 4.057, "c": 7.817}, "sites": [["Rh", "2e", 0, 0.5, 0.5], ["Rh", "2f", 0, 0.5, 0], ["Rh", "2g", 0, 0, 0.2575], ["In", "2h", 0.5, 0.5, 0.2601], ["C", "1a", 0, 0, 0]], "relaxed_in": "r²SCAN", "starting_structure": "a calculated one, made by putting other elements into a structure from the Materials Project or the Crystallography Open Database and relaxing it with the learned potential PET-OMat"}, "values": {"plasma_frequency_eV": 4.01, "rms_fermi_velocity_1e5_m_per_s": 3.12, "resistivity_times_mean_free_path_1e-16_ohm_m2": 10.3, "lowest_plasma_frequency_eV": 3.61, "highest_plasma_frequency_eV": 4.2, "resistivity_times_mean_free_path_along_best_axis_1e-16_ohm_m2": 9.55, "resistivity_times_mean_free_path_along_worst_axis_1e-16_ohm_m2": 12.4}, "ground_state": {"method": "r²SCAN", "program": "dft", "energy_above_hull_meV_per_atom": 64, "magnetic_order": "none"}, "notes_on_the_results": {"notes": ["The plasma frequency is 4.20 eV in the ab plane and 3.61 along c, with a root mean square of 4.01. On their own k-mesh, these sums have 0.90 states per eV and atom at the Fermi level.", "The resistivity times λ is 9.55 × 10⁻¹⁶ Ω m² in the ab plane and 12.4 along c, with a harmonic mean of 10.3.", "The remaining notes are on the crystal's structure and ground state.", "The crystal lies 64 meV per atom above another structure of this formula, one built by analogy with a form of Rh₆In₂B, in space group Fm-3m."]}, "run_times": {"this_property": ["r²SCAN single point with band energies, 2 runs (9 atoms, 384 k-points): 14 s (bands at 65 k-points) and 17 s (bands at 160 k-points) on 4 vCPUs (Intel Xeon).", "r²SCAN single point with band energies, 5 runs (9 atoms, 384 k-points): from 8 s (bands at 369 k-points) to 37 s (bands at 320 k-points) on 16 vCPUs, summing to 82 s.", "BoltzTraP2, band interpolation and Boltzmann transport, 4 runs (9 atoms, 8 bands): from 4 s (65 irreducible k-points) to 9 s (999 irreducible k-points) on 4 vCPUs (AMD EPYC), summing to 26 s.", "Together these used 26 vCPU-minutes."]}}